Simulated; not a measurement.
{"material": "amorphous SiO₂/largely crystalline HfO₂ with an oxide layer of 75% Y and 25% Ti", "family": "dipole layers between amorphous silica and largely crystalline hafnia", "design": {"dopant": "Ti", "codopant": "Y", "share": 75}, "added_cations_1e14_per_cm2": {"Ti": 1.81, "Y": 5.44}, "method": "Learned potentials made this structure. NEP89 quenched the two films, and PET-MAD relaxed them, and then, with every mass set to 25 u, melted the middle of the stack at 5000 K, held it at 3200 K for 4.5 ps, cooled it to 1400 K in 9 ps and then to 100 K, and relaxed it. r²SCAN at 500 eV (PAW, Γ point, dipole correction) then relaxed it for up to 12 steps, towards 0.12 eV/Å. Atoms tagged 0 stayed where the potentials put them, and those tagged 2 moved as one body. The undoped stacks' and crystalline oxides' values were calculated beforehand in the DFT code, with the same PAW files. A threshold shift is the vacuum step of a blank, which is the same stack with a layer of HfO₂, less this stack's.", "check_against_measurements": "This method missed its check: for six elements, differences between mean shifts were 0.32 V off, where 0.25 was allowed and predicting no change gives 0.44. That supports a large change's direction, and not its size. The other quantities are unchecked. Measured with Ti alone, in other stacks: about +0.25 V for 1 nm of its oxide (Maeng et al., Applied Physics Letters 96, 082905, 2010). Measured with Y alone, in other stacks: −0.14 V for 0.1 nm of its oxide, and −0.22 V for 0.7 nm (Zheng et al., IEEE Transactions on Electron Devices, 2022).", "limits": "There is no silicon channel, gate metal or fixed charge, and the layer was put at the interface by hand. The potentials have no explicit long-range electrostatics. PET-MAD's energies favour large dipoles more than r²SCAN's do, so it probably exaggerates differences between layers. The slab's free faces can set its gap. The melt's height is fixed by an assumed volume for each oxide, which the added thickness mostly repeats.", "note": "This is one small glass. Its step scatters from glass to glass by 0.6 to 1.2 V, depending on the layer, so only the mean of many is a prediction. A state's shares are as the DFT code divides it among the atoms, and another division would give other shares.", "zero_of_the_shifts": "The blank only adds HfO₂ to HfO₂, which should shift nothing, yet its vacuum step lies 0.26 ± 0.05 V from that of the stack with no layer, for an unknown cause. So the zero of these shifts is unsure by about that much, and those from the blank were mostly more negative than the measured ones. This layer's mean shift is negative from the blank and positive from the stack with no layer, so the calculation doesn't show which way it moves a threshold.", "threshold_shift_of_all_cells_V": {"mean": -0.217, "standard_error": 0.07, "cells": 128, "mean_from_the_stack_with_no_layer": 0.047}, "r2SCAN": {"vacuum_step_hafnia_less_silica_eV": -1.303, "slab_gap_eV": 3.271, "highest_filled_state_shares": {"O": 0.94, "Si": 0.0, "Hf": 0.05, "Ti": 0.0, "Y": 0.0}, "lowest_empty_state_shares": {"O": 0.21, "Si": 0.02, "Hf": 0.0, "Ti": 0.77, "Y": 0.0}, "threshold_shift_V": -0.119, "largest_force_left_eV_per_angstrom": 0.063, "dopants": {"Ti": {"effective_coordination_number": 4.14, "oxygen_bond_angstrom": 1.852, "share_of_its_oxygens_on_Si": 0.56, "share_of_its_oxygens_on_Hf": 0.44}, "Y": {"effective_coordination_number": 5.82, "oxygen_bond_angstrom": 2.299, "share_of_its_oxygens_on_Si": 0.54, "share_of_its_oxygens_on_Hf": 0.54}}, "Si_O_Si_bridges": 41, "oxygens_on_one_Si": 15, "O_O_bonds": 0}, "structure_from_the_learned_potentials": {"cell_angstrom": [10.5, 10.5, 29.0], "elements": "O O Si O O O O O O Si Si O Si Si Si O O O Si O O O Si O O O Si Si O O Si O O O Si O Si O O Si O O O O O Si O Si O Si Si O O Si Si Si O O O O O Si O O O O Si Si O O O O Hf Hf O Hf O O Hf O Hf O O Hf Hf O Hf O Hf O O O O O O Hf O O O O O Hf O Hf O O Hf Hf O O Hf O O O O O O O O O Hf O O O O Hf O O Hf Hf Hf O O Hf O Hf Hf O O O O O Hf O O Ti O Y Ti O O Y O O O Y O Y O Y O O O Y O", "tags": "100001000111110101000100000111101001000111011101100111001001000100101010111212121111222121222211111122111121212122212122121122121111222222221122111111111111111111111", "positions_angstrom": [[4.317, 6.711, 11.171], [2.27, 1.735, 8.322], [4.449, 5.534, 6.125], [8.019, 7.15, 5.132], [8.524, 3.012, 6.357], [0.439, 4.465, 10.407], [5.318, 6.712, 5.384], [0.569, 9.319, 8.572], [6.514, 10.289, 7.622], [2.818, 0.8, 9.549], [0.497, 6.817, 12.257], [5.903, 8.465, 9.731], [8.617, 2.8, 12.671], [0.876, 1.496, 11.841], [6.81, 8.898, 8.44], [7.628, 1.58, 12.907], [5.598, 1.404, 5.76], [8.329, 9.062, 9.059], [6.651, 0.181, 6.024], [6.735, 7.722, 7.33], [9.37, 0.597, 7.776], [2.08, 2.601, 12.216], [8.494, 4.187, 7.469], [1.124, 5.967, 8.248], [9.398, 8.479, 6.823], [2.342, 7.92, 7.101], [1.857, 1.486, 6.735], [9.847, 3.327, 10.089], [3.883, 1.818, 10.293], [9.434, 6.545, 11.803], [4.184, 5.128, 10.863], [7.057, 4.287, 8.17], [5.276, 6.696, 14.582], [2.818, 5.676, 6.031], [5.484, 4.293, 8.514], [3.083, 5.065, 14.943], [4.62, 2.615, 6.257], [8.17, 0.663, 5.588], [8.886, 5.684, 7.053], [5.527, 7.843, 11.215], [0.67, 5.773, 13.523], [6.744, 6.886, 11.779], [1.88, 10.378, 6.503], [6.873, 8.932, 14.908], [10.488, 1.884, 10.483], [1.448, 5.546, 9.783], [4.791, 5.529, 7.72], [3.702, 6.548, 15.018], [5.047, 9.046, 12.193], [1.972, 9.331, 7.736], [1.638, 6.504, 6.781], [8.576, 3.515, 11.122], [0.961, 0.336, 13.047], [6.678, 7.339, 15.054], [9.27, 1.555, 6.453], [6.573, 7.714, 5.71], [2.934, 4.926, 9.856], [0.367, 1.914, 6.176], [4.869, 4.063, 5.525], [5.479, 4.57, 10.076], [4.868, 2.918, 7.859], [9.285, 6.987, 6.171], [3.149, 9.836, 8.728], [8.243, 4.168, 13.545], [9.59, 3.572, 8.497], [6.321, 9.27, 5.238], [3.694, 2.428, 11.82], [9.541, 9.507, 8.079], [1.912, 0.394, 10.863], [3.066, 2.214, 5.938], [1.372, 6.739, 10.877], [0.346, 6.641, 5.78], [4.859, 4.466, 19.769], [8.342, 4.302, 19.637], [10.063, 0.554, 20.265], [3.132, 0.756, 22.33], [6.598, 0.313, 19.938], [8.382, 9.848, 21.852], [4.643, 10.064, 19.563], [6.631, 7.443, 23.865], [10.138, 2.313, 17.41], [0.031, 3.82, 16.108], [10.343, 3.41, 19.211], [8.19, 10.086, 16.173], [10.132, 6.004, 22.342], [3.128, 4.63, 23.815], [8.385, 3.339, 23.438], [4.997, 5.74, 18.251], [4.883, 8.591, 23.436], [7.411, 9.097, 17.767], [1.383, 7.12, 22.049], [4.88, 1.875, 22.045], [4.882, 7.122, 22.047], [3.13, 9.88, 23.798], [4.554, 0.639, 17.837], [8.502, 9.844, 19.57], [1.477, 6.16, 18.473], [9.71, 9.344, 14.993], [8.68, 0.73, 18.0], [8.418, 5.703, 18.253], [10.13, 7.442, 23.864], [3.132, 6.003, 22.342], [3.101, 0.628, 20.274], [1.481, 4.556, 19.756], [4.043, 10.303, 14.85], [1.286, 1.05, 17.935], [6.631, 6.006, 22.339], [3.001, 0.438, 16.35], [10.136, 2.19, 23.858], [6.811, 0.956, 15.82], [8.382, 8.594, 23.437], [8.263, 3.289, 17.583], [8.387, 4.598, 21.859], [1.386, 1.874, 22.04], [1.377, 9.846, 21.851], [6.496, 3.257, 19.533], [6.634, 9.886, 23.808], [2.801, 9.022, 18.821], [4.887, 9.847, 21.852], [10.137, 4.632, 23.816], [1.328, 10.348, 19.518], [3.132, 2.186, 23.865], [8.364, 7.842, 19.616], [3.133, 3.529, 19.333], [4.878, 4.596, 21.859], [4.881, 3.339, 23.44], [10.11, 5.733, 20.239], [6.632, 4.633, 23.81], [3.386, 7.08, 18.473], [6.77, 7.121, 18.521], [10.065, 7.017, 18.59], [3.233, 5.92, 20.263], [8.38, 7.123, 22.048], [10.134, 0.755, 22.332], [6.632, 2.192, 23.861], [1.382, 8.59, 23.436], [6.632, 0.757, 22.333], [3.134, 7.44, 23.868], [10.131, 9.884, 23.807], [8.383, 1.874, 22.045], [10.472, 8.965, 18.8], [6.707, 5.745, 20.209], [1.385, 3.338, 23.438], [1.382, 4.594, 21.857], [4.364, 1.409, 12.825], [0.389, 0.319, 14.812], [1.608, 9.652, 15.681], [6.65, 1.695, 17.934], [8.008, 5.856, 12.562], [2.908, 7.588, 14.065], [0.78, 8.267, 12.868], [0.799, 7.65, 15.038], [7.931, 6.595, 14.252], [5.138, 8.151, 19.164], [6.95, 6.718, 16.521], [2.908, 9.449, 12.96], [4.106, 4.014, 12.05], [8.686, 5.069, 16.059], [10.224, 2.447, 12.938], [5.993, 0.329, 13.759], [10.011, 6.772, 16.58], [3.362, 7.178, 16.505], [1.856, 1.72, 15.335], [1.457, 3.796, 14.327], [9.604, 1.233, 15.718]]}, "structure_after_r2SCAN": {"cell_angstrom": [10.5, 10.5, 29.0], "elements": "O O Si O O O O O O Si Si O Si Si Si O O O Si O O O Si O O O Si Si O O Si O O O Si O Si O O Si O O O O O Si O Si O Si Si O O Si Si Si O O O O O Si O O O O Si Si O O O O Hf Hf O Hf O O Hf O Hf O O Hf Hf O Hf O Hf O O O O O O Hf O O O O O Hf O Hf O O Hf Hf O O Hf O O O O O O O O O Hf O O O O Hf O O Hf Hf Hf O O Hf O Hf Hf O O O O O Hf O O Ti O Y Ti O O Y O O O Y O Y O Y O O O Y O", "tags": "100001000111110101000100000111101001000111011101100111001001000100101010111212121111222121222211111122111121212122212122121122121111222222221122111111111111111111111", "positions_angstrom": [[4.32, 6.702, 11.134], [2.27, 1.735, 8.322], [4.449, 5.534, 6.125], [8.019, 7.15, 5.132], [8.524, 3.012, 6.357], [0.509, 4.434, 10.385], [5.318, 6.712, 5.384], [0.569, 9.319, 8.572], [6.514, 10.289, 7.622], [2.838, 0.797, 9.518], [0.473, 6.836, 12.135], [5.852, 8.485, 9.68], [8.62, 2.858, 12.63], [0.837, 1.517, 11.743], [6.81, 8.898, 8.44], [7.626, 1.63, 12.734], [5.598, 1.404, 5.76], [8.326, 9.06, 9.059], [6.651, 0.181, 6.024], [6.735, 7.722, 7.33], [9.37, 0.597, 7.776], [2.047, 2.623, 12.086], [8.494, 4.187, 7.469], [1.124, 5.967, 8.248], [9.398, 8.479, 6.823], [2.342, 7.92, 7.101], [1.857, 1.486, 6.735], [9.85, 3.372, 10.076], [3.92, 1.804, 10.245], [9.448, 6.534, 11.57], [4.199, 5.122, 10.841], [7.057, 4.287, 8.17], [5.286, 6.758, 14.284], [2.818, 5.676, 6.031], [5.484, 4.293, 8.514], [3.158, 5.061, 14.696], [4.62, 2.615, 6.257], [8.17, 0.663, 5.588], [8.886, 5.684, 7.053], [5.509, 7.846, 11.154], [0.613, 5.783, 13.394], [6.768, 6.888, 11.617], [1.88, 10.378, 6.503], [6.92, 8.981, 14.622], [10.392, 1.885, 10.433], [1.496, 5.529, 9.755], [4.791, 5.529, 7.72], [3.714, 6.565, 14.718], [5.048, 9.059, 12.118], [1.972, 9.331, 7.736], [1.638, 6.504, 6.781], [8.597, 3.679, 11.117], [0.882, 0.342, 12.905], [6.696, 7.389, 14.752], [9.27, 1.555, 6.453], [6.573, 7.714, 5.71], [2.976, 4.901, 9.805], [0.367, 1.914, 6.176], [4.869, 4.063, 5.525], [5.506, 4.566, 10.077], [4.868, 2.918, 7.859], [9.285, 6.987, 6.171], [3.149, 9.836, 8.728], [8.232, 4.189, 13.527], [9.59, 3.572, 8.497], [6.321, 9.27, 5.238], [3.664, 2.428, 11.751], [9.541, 9.507, 8.079], [1.886, 0.429, 10.79], [3.066, 2.214, 5.938], [1.433, 6.738, 10.82], [0.346, 6.641, 5.78], [4.806, 4.592, 19.451], [8.282, 4.401, 19.342], [10.031, 0.658, 19.954], [3.09, 0.858, 22.014], [6.574, 0.426, 19.662], [8.34, 9.949, 21.536], [4.639, 10.17, 19.269], [6.588, 7.544, 23.549], [10.088, 2.388, 17.189], [0.052, 3.878, 15.914], [10.297, 3.521, 18.956], [8.169, 10.152, 15.934], [10.089, 6.105, 22.026], [3.086, 4.731, 23.499], [8.343, 3.44, 23.122], [4.94, 5.874, 17.935], [4.841, 8.692, 23.12], [7.338, 9.189, 17.508], [1.341, 7.221, 21.733], [4.838, 1.976, 21.729], [4.84, 7.223, 21.731], [3.087, 9.981, 23.482], [4.587, 0.789, 17.588], [8.465, 9.928, 19.3], [1.438, 6.301, 18.173], [9.744, 9.387, 14.895], [8.634, 0.804, 17.732], [8.358, 5.794, 17.972], [10.088, 7.543, 23.548], [3.09, 6.104, 22.026], [3.062, 0.683, 19.966], [1.441, 4.683, 19.442], [4.1, 10.267, 14.742], [1.222, 1.134, 17.673], [6.589, 6.108, 22.023], [3.017, 0.427, 16.197], [10.093, 2.291, 23.542], [6.798, 1.016, 15.56], [8.34, 8.695, 23.12], [8.234, 3.378, 17.312], [8.345, 4.7, 21.543], [1.344, 1.975, 21.724], [1.335, 9.947, 21.535], [6.435, 3.382, 19.224], [6.592, 9.987, 23.492], [2.8, 9.227, 18.292], [4.845, 9.948, 21.536], [10.094, 4.733, 23.5], [1.288, 10.421, 19.227], [3.09, 2.288, 23.549], [8.309, 7.936, 19.326], [3.081, 3.656, 19.021], [4.835, 4.697, 21.543], [4.839, 3.44, 23.124], [10.076, 5.847, 19.938], [6.59, 4.734, 23.494], [3.342, 7.213, 18.141], [6.715, 7.221, 18.215], [10.0, 7.105, 18.305], [3.19, 6.052, 19.946], [8.338, 7.224, 21.731], [10.092, 0.856, 22.016], [6.59, 2.294, 23.545], [1.34, 8.691, 23.12], [6.59, 0.858, 22.017], [3.092, 7.541, 23.552], [10.089, 9.985, 23.491], [8.341, 1.975, 21.729], [10.437, 9.041, 18.533], [6.645, 5.858, 19.905], [1.342, 3.44, 23.122], [1.34, 4.696, 21.54], [4.27, 1.384, 12.766], [0.392, 0.371, 14.674], [1.653, 9.66, 15.44], [6.624, 1.8, 17.641], [8.036, 5.814, 12.324], [2.889, 7.562, 13.752], [0.675, 8.294, 12.744], [0.819, 7.687, 14.873], [7.956, 6.633, 13.984], [5.072, 8.253, 18.886], [6.929, 6.798, 16.233], [2.904, 9.528, 12.896], [4.097, 3.999, 12.013], [8.683, 5.121, 15.771], [10.226, 2.508, 12.859], [5.996, 0.35, 13.561], [9.965, 6.826, 16.322], [3.314, 7.223, 16.18], [1.903, 1.718, 15.135], [1.481, 3.82, 14.181], [9.574, 1.317, 15.485]]}, "run_times": ["melt and quench of 2 cells with the learned potential PET-MAD, 64 runs (165 atoms): 2,120 to 9,281 s each on 4 vCPUs (AMD EPYC, Intel Xeon).", "r²SCAN relaxation, 128 runs (165 atoms): 113 to 1,138 s each on 16 vCPUs (AMD EPYC, Intel Xeon).", "HSE06 single point, 4 runs (165 atoms): 720 to 931 s each on 16 vCPUs (Intel Xeon)."]}